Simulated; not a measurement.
{"formula": "BaMnS3", "space_group": "Pnma", "property": "magnetic ground state among collinear orders", "method": {"name": "r²SCAN", "program": "dft", "known_error": "On insulators without a U in our tests, it told rightly whether a magnet has a net moment or is an antiferromagnet in 124 of 135, missed measured ordered moments by 0.4 μB on average, and gave an order to 9 of 22 that really have none. Its competing phases and elements may have used any of our builds. Put on one zero, their energies agreed within 0.13 meV per atom in nine of ten, but about one magnetic run in fifty ended in another state."}, "notes": ["The moments are spins alone, and a site's is that within a sphere whose radius is about 0.4 of its atom's shortest bond."], "caution": "Some of these results are doubtful; see the notes after them.", "values": {"magnetic_order": "antiferromagnetic", "kind_of_order_is_decided_in_this_method": true, "net_moment_μB_per_formula_unit": 0.0, "site_moments_μB": {"Mn": [2.92, -2.92]}, "list_of_orders": [{"order": "the ground state's order (spins opposed in all of the Mn–Mn pairs at 2.94 Å, none at 5.89 Å, 2/3 at 6.69 Å and half at 6.99 Å)", "energy_meV_per_magnetic_atom": -45}, {"order": "spins opposed in all of the Mn–Mn pairs at 2.94 Å, none at 5.89 Å, 2/3 at 6.69 Å and none at 6.99 Å", "energy_meV_per_magnetic_atom": -41}, {"order": "spins opposed in all of the Mn–Mn pairs at 2.94 Å, none at 5.89 Å, none at 6.69 Å and all at 6.99 Å", "energy_meV_per_magnetic_atom": -40}, {"order": "spins opposed in half of the Mn–Mn pairs at 2.94 Å, all at 5.89 Å, 2/3 at 6.69 Å and half at 6.99 Å", "energy_meV_per_magnetic_atom": -23}, {"order": "parallel spins", "energy_meV_per_magnetic_atom": 0}]}, "structure": {"cell": {"a": 5.861, "b": 6.699, "c": 11.489}, "sites": [["Ba", "4c", 0.2414, 0.25, 0.0855], ["Mn", "4c", 0.0651, 0.25, 0.7502], ["S", "4c", 0.32, 0.25, 0.5905], ["S", "8d", 0.1811, 0.5131, 0.3308]], "relaxed_in": "r²SCAN", "starting_structure": "a calculated one from the Open Quantum Materials Database"}, "ground_state": {"method": "r²SCAN", "program": "dft", "energy_above_hull_meV_per_atom": 0}, "notes_on_the_results": {"notes": ["By their coarse meshes of k-points, the list's energies can be several meV off.", "Spins are opposed in all of the Mn–Mn pairs at 2.93 Å.", "This is the lowest state found from 13 collinear starts. The list's distances and energies, per Mn, are from rougher runs with fewer k-points, on the structure relaxed from parallel spins. With the two compared states relaxed and with the full k-points, this state lies 46 meV per Mn below parallel spins. The list leaves out further states, from −21 up.", "Without a U, the gap in r²SCAN of a compound with moments on an open d shell can be several times too narrow."]}}